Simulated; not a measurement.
{"series": "Mn adatoms on faces of Nb", "what_changes": "the face", "about": "These values are gathered from the members' own records, and the series may have further members that aren't given here. A pair of members is compared in the methods that have both. The methods disagree on it if two put it in opposite orders, each by more than any stated margin, and it's otherwise too close to tell if one is within that margin. Signs are counted likewise. A percentage is null where the mean size is within the margin. Agreement between methods doesn't show that they're right.", "quantities": [{"quantity": "barrier for hopping, in the easiest direction, in eV", "methods_and_checks": ["Plane-wave PAW in the DFT code. Sites and paths were searched on a learned potential that was corrected to each member's first method, and were converged in every semilocal one, while any hybrid's values are single points. A barrier for hopping is the highest saddle on the lowest route that was found from the adatom's lowest site to a copy of it, less that site's energy. On flat faces, mostly of metals, r²SCAN+rVV10's barriers have a median error of 26% against 87 measurements, which misses our mark of 20%."], "members": [{"member": "Nb(100)", "note": "Its own record lists a doubt.", "r²SCAN+rVV10": 0.86, "PBEsol": 1.115, "RPBE": 0.933}, {"member": "Nb(110)", "r²SCAN+rVV10": 0.217, "PBEsol": 0.277}], "agreement": {"margin": 0.02, "all methods": {"on_each_member's_sign": {"agree": 2, "disagree": 0}, "on_each_pair's_order": {"agree": 1, "disagree": 0}}, "PBEsol against r²SCAN+rVV10": {"on_each_member's_sign": {"agree": 2, "disagree": 0}, "on_each_pair's_order": {"agree": 1, "disagree": 0}, "mean_difference": 0.158, "mean_absolute_difference_as_percent_of_the_mean_size": 29.2, "mean_absolute_difference_in_changes_between_members_as_percent_of_their_mean_size": 30.3}}}, {"quantity": "adsorption energy, in eV", "methods_and_checks": ["Plane-wave PAW in the DFT code. Sites and paths were searched on a learned potential that was corrected to each member's first method, and were converged in every semilocal one, while any hybrid's values are single points. An adsorption energy is from the clean slab and the free atom, and is negative where the atom binds. Against 26 measured adsorption energies of metal atoms, nearly all on metals, r²SCAN+rVV10's median error is 26% (0.53 eV; always guessing the measured median gives 15%), and it binds too strongly in 21. That misses our mark of 10%."], "members": [{"member": "Nb(100)", "note": "Its own record lists a doubt.", "r²SCAN+rVV10": -3.355, "PBEsol": -4.534, "RPBE": -3.196}, {"member": "Nb(110)", "r²SCAN+rVV10": -3.058, "PBEsol": -3.424, "RPBE": -2.649}], "agreement": {"margin": 0.02, "all methods": {"on_each_member's_sign": {"agree": 2, "disagree": 0}, "on_each_pair's_order": {"agree": 1, "disagree": 0}}, "PBEsol against r²SCAN+rVV10": {"on_each_member's_sign": {"agree": 2, "disagree": 0}, "on_each_pair's_order": {"agree": 1, "disagree": 0}, "mean_difference": -0.772, "mean_absolute_difference_as_percent_of_the_mean_size": 24.1, "mean_absolute_difference_in_changes_between_members_as_percent_of_their_mean_size": 273.7}, "RPBE against r²SCAN+rVV10": {"on_each_member's_sign": {"agree": 2, "disagree": 0}, "on_each_pair's_order": {"agree": 1, "disagree": 0}, "mean_difference": 0.284, "mean_absolute_difference_as_percent_of_the_mean_size": 8.9, "mean_absolute_difference_in_changes_between_members_as_percent_of_their_mean_size": 84.2}}}]}